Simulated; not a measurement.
{"formula": "KLaZnS3", "space_group": "Pnma", "property": "Bader charges", "method": {"name": "r²SCAN, with Bader's analysis of the density", "program": "our DFT code", "known_error": "In our tests on over 100 crystals, our DFT code's and VASP's mean charges of an element differed by 0.01 e in the median, and by about 0.3 e at most, in perchlorates, where our DFT code's match a calculation with all the electrons."}, "notes": ["Sites are numbered by element in the order of the structure's list, and are given only where an element's atoms differ by 0.05 e or more.", "A Bader charge is not an oxidation state: in a salt it's usually smaller, and in an alloy it also counts how the atoms share the space.", "Our own script averages the atoms' charges, and gives any maximum of the density on a bond between two like atoms of a non-metal or metalloid to those atoms.", "The remaining notes are on the crystal's structure and ground state.", "The gap in r²SCAN is typically 20 to 30% too narrow, by our tests."], "structure": {"cell": {"a": 11.416, "b": 4.207, "c": 12.152}, "sites": [["K", "4c", 0.1655, 0.25, 0.0076], ["La", "4c", 0.0199, 0.25, 0.6733], ["Zn", "4c", 0.2465, 0.25, 0.2955], ["S", "4c", 0.1127, 0.25, 0.4403], ["S", "4c", 0.2855, 0.25, 0.7026], ["S", "4c", 0.4435, 0.25, 0.333]], "relaxed_in": "r²SCAN", "starting_structure": "a calculated one from the Open Quantum Materials Database"}, "values": {"mean_charges_e": {"K": 0.82, "La": 1.94, "Zn": 0.89, "S": -1.22}, "charges_of_unlike_sites_e": {"S1": -1.25, "S2": -1.19, "S3": -1.22}, "mean_basin_volumes_Å3": {"K": 20.4, "La": 21.2, "Zn": 13.0, "S": 30.4}}, "ground_state": {"method": "r²SCAN", "program": "our DFT code", "energy_above_hull_meV_per_atom": 16, "magnetic_order": "none"}, "run_times": {"this_property": ["Our DFT code, r²SCAN single point with Bader charges (24 atoms, 84 k-points): 18 s on 16 vCPUs (Intel Xeon)."]}}